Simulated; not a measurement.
{"formula": "Li4Ca2MgSi2N6", "space_group": "C2/m", "property": "point defect", "of": {"defect": "La on Ca's site"}, "method": {"name": "r²SCAN supercell at one k-point, searched from several starting structures in PBEsol, corrected for its size, and set against HSE06's band edges", "program": "VASP 6.6.1, with our DFT code for the band edges and the permittivity, and pydefect 0.10.1 for the correction"}, "notes": ["Charges from +1 to −3 were calculated, in a supercell of 90 atoms whose images lie 9.8 Å apart. There, at one mean-value k-point, away from Γ, VASP relaxed 20 defect structures with PBEsol, and then, with r²SCAN, the best at each charge that the defect held. A relaxation stops, often at its first step in the second functional, once it is predicted to gain under 4 meV more in the first or 8 meV in the second, and that gain is counted. One that runs out of steps may have up to 50 meV left. The size correction (after Kumagai and Oba) uses a static permittivity of 10 to 31 by axis.", "The remaining notes are on the crystal's structure and ground state.", "The gap in r²SCAN is typically 20 to 30% too narrow, by our tests."], "caution": "Some of these results are doubtful; see the notes after them.", "structure": {"cell": {"a": 5.876, "b": 9.774, "c": 5.597, "beta": 94.88}, "sites": [["Li", "8j", 0.1611, 0.1711, 0.6244], ["Ca", "4g", 0, 0.3221, 0], ["Mg", "2a", 0, 0, 0], ["Si", "4i", 0.3213, 0, 0.3674], ["N", "4i", 0.378, 0, 0.6873], ["N", "8j", 0.1776, 0.1442, 0.2521]], "relaxed_in": "r²SCAN", "starting_structure": "a calculated one from the Materials Project"}, "values": {"host_band_gap_eV": 4.59, "stable_charges": [1, 0], "further_charges_may_be_stable": true, "transition_levels": [{"charges": "+1/0", "above_valence_band_eV": null, "below_conduction_band_eV": null}], "formation_energy_with_fermi_level_at_valence_band_top_eV": {"+1": -1.53, "0": null}, "formation_energy_with_fermi_level_in_mid_gap_eV": 0.76, "growth_for_these_energies": {"favours_the_defect": "most", "chemical_potentials_from_elements_at_0_K_eV": {"La": -0.96, "Ca": -0.63}, "in_equilibrium_with": ["solid Li₅SiN₃ from our own calculations", "solid CaMg₃SiN₄ from the Materials Project", "solid LiMg₂ from the Materials Project", "solid Li₁₄MgSi₄ from the Materials Project", "solid Li₅La₅Si₄N₁₂ from the Materials Project"]}, "unpaired_electrons": {"+1": 0, "0": 1}}, "ground_state": {"method": "r²SCAN", "program": "our DFT code", "energy_above_hull_meV_per_atom": 0, "magnetic_order": "none"}, "notes_on_the_results": {"notes": ["Aligned by the mean electrostatic potential, HSE06's valence-band top lies 0.61 eV below r²SCAN's, and its conduction-band bottom 0.18 eV above r²SCAN's, whose gap is 3.80 eV with the supercell's settings. Unless it is said below, a deep level stays put while those edges move, so its depth changes by that edge's shift.", "At a charge of +1, it has 6 N at 2.43 to 2.55 Å and 4 Li at 2.85 to 2.88 Å, where Ca had 6 N at 2.42 to 2.53 Å and 4 Li at 2.77 to 2.80 Å. At a charge of −1, with two unpaired electrons and 53% of the atoms' spin on one La, it has 6 N at 2.55 to 2.67 Å, 4 Li at 2.77 to 2.90 Å and 2 Si at 2.97 to 3.02 Å, where Ca had 6 N at 2.42 to 2.53 Å, 4 Li at 2.77 to 2.80 Å and 2 Si at 2.95 Å. At a charge of −2, with one unpaired electron and 43% of the atoms' spin on one La, it has 6 N at 2.58 to 2.71 Å, 4 Li at 2.77 to 2.88 Å and 2 Si at 2.97 Å, where Ca had 6 N at 2.42 to 2.53 Å, 4 Li at 2.77 to 2.80 Å and 2 Si at 2.95 Å. At a charge of 0 the defect has the localised electron. 50% of its orbital is on one La, with 10% on one Ca nearby. The La's 6 bonds to N, of 2.43 to 2.55 Å, lengthen by between 0.01 and 0.10 Å.", "The following capture's numbers are only for information, and aren't settled, since the energy of one of its two charges isn't. At a charge of 0 the defect can capture a hole from the valence-band top, which frees 3.62 eV. The atoms then move, by 1.4 amu^½ Å in mass-weighted distance, and give 0.59 eV to phonons, so the emission peaks at 3.03 eV. Of that relaxation, 0.29 eV is the correction for the cell's size, mostly for the ions' polarisation beyond it. The motion and its forces are only those within the cell. By the forces that set off that motion, the phonons' mean energy is 79 meV, and so the Huang–Rhys factor is 7.5. That makes the band 0.51 eV wide at half its height in the cold, and 0.53 eV at 300 K. The two states' parabolas cross 3.9 eV up, which is the classical barrier to capture without light. Any error in HSE06's gap passes into these energies.", "Where La has a partly filled d or f shell, its levels are less sure, since r²SCAN misplaces such a shell. The spin isn't settled, since with three unpaired electrons the charge of −2 lies only about 0.04 eV higher than with one.", "At a charge of 0 the electron settles on La, whose empty 4f levels r²SCAN puts too low, so that charge's energy and levels aren't settled. At a charge of −1 the electron settles on La, whose empty 4f levels r²SCAN puts too low, so that charge's energy and levels aren't settled. At a charge of −2 the electron settles on La, whose empty 4f levels r²SCAN puts too low, so that charge's energy and levels aren't settled. Whether a charge more negative than 0 is stable isn't known, since that turns on an energy that this method can't give.", "These numbers aren't settled, and are only for information. With the Fermi level at the valence-band top, the formation energy came out at 2.09 eV at a charge of 0, 6.48 eV at −1, 11.01 eV at −2 and 16.03 eV at −3. A localised carrier's energy is from an orbital of the distorted cell without it, and moves with its band edge from r²SCAN to HSE06. Counted from the valence-band top, the runs put the level (+1/0) at 3.62 eV, the level (0/−1) at 4.39 eV and the level (−1/−2) at 4.53 eV.", "N₂ is taken as no richer than at 1000 K and 1 bar, and all else is at 0 K. With the Fermi level less than 1.53 eV above the valence-band top its energy is below zero, so it would form until it had pushed the Fermi level back.", "Each charge's spin was chosen at a k-point that splits degenerate levels, and in PBEsol unless another came close there, so a higher one may be the true one. This La has its usual valence at a charge of +1, so at −2 the last electrons may be trapped on the host's atoms beside it. Only the nearest neighbours are listed, so longer bonds may be left out. HSE06 often makes so wide a gap too narrow, by a few tenths of an eV or, in the widest, by over 2 eV, so levels may lie further from one edge or both than is given, and one just inside the true gap may be missed. The edges' error also passes into the formation energies of charged states, and of those with a shallow or localised carrier."], "on_the_method": {"known_error": "Twenty donors' levels were 0.15 eV from measured ones on average, but the seven deeper than 0.1 eV were 0.4 off and the worst 1.4; formation energies were 0.5 eV off for Schottky and Frenkel pairs, nearly all in halides, and a like calculation of neutral oxygen vacancies was 0.8 eV off."}}, "run_times": {"this_property": ["Our DFT code, r²SCAN single point (15 atoms, 60 k-points): 8 s on 4 vCPUs (AMD EPYC).", "Our DFT code, HSE06 single point with band energies (15 atoms, 36 k-points, bands at 5 k-points): 34 s on 16 vCPUs (AMD EPYC).", "Our DFT code, r²SCAN single point with band energies (15 atoms, 126 k-points, bands at 4 k-points): 12 s on 4 vCPUs (AMD EPYC).", "Our DFT code, r²SCAN DFPT Γ-point phonons, permittivity and Born charges with their ground state (15 atoms, 60 k-points, further k-points of its own for the field's response): 26 s on 16 vCPUs (AMD EPYC).", "Our DFT code, r²SCAN DFPT Γ-point phonons with their ground state (15 atoms, 240 k-points): 39 s on 16 vCPUs (AMD EPYC).", "pydefect, finite-size charge corrections, 29 runs: 2 to 4 s each on 4 vCPUs, summing to 70 s.", "Its runs, timed or not, include those on the perfect crystal, and any on an element, but not those behind its hull of competing phases."]}}